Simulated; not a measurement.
{"title": "Selective deposition: a molecule's loss from a full layer of BuNH₂ [butylamine] on bare Cu(111), by H₂O [water]", "notation": "A star marks what is bound to the surface. Where an atom or a bond is called the face's, it may be the layer's.", "scope": "Only a few sorts of loss were searched, and “the by-product” is whatever leaves the layer. The co-reactant has to react within the layer. Any that splits elsewhere on the metal and diffuses in is left out. No other isomer of what leaves was searched.", "series": [{"series": "Selective deposition: a molecule's loss from a layer of BuNH₂ [butylamine] on each surface, by H₂O [water]", "what_changes": "the surface"}, {"series": "Selective deposition: a molecule's loss from a layer of each inhibitor on bare Cu(111), by H₂O [water]", "what_changes": "the inhibitor"}, {"series": "Selective deposition: a molecule's loss from a layer of BuNH₂ [butylamine] on bare Cu(111), by each co-reactant", "what_changes": "the co-reactant"}], "method": {"slab": "The slab was cut from the bulk crystal, with 4 atomic layers. The lowest 2 are held at the bulk's places. Its pattern was then repeated in a wider cell. It carries a layer of C₄H₁₀N from BuNH₂, held by N–Cu bonds (BuNH₂ → C₄H₁₀N* + ½ H₂), with 9 in the cell, or 6.1 per nm². Learned potentials proposed that packing, and it's full by our own criterion. For each sort of loss up to three molecules were tried, from the half that the potential finds better held (or the nearest pairs, for a disulfide), and the easiest is given. A weaker one may go sooner, and the last ones later. For this record DFT relaxed all but the 54 held atoms of the slab's 243 (Cu₁₀₈C₃₆H₉₀N₉), in a periodic cell of 13.08 by 13.08 Å at 120° (1.48 nm²) that is 30 Å high.", "dft": "Plane-wave PAW DFT, with a cutoff of 540 eV (around which the plane waves fade out), a 2×2 mesh of k-points shifted from Γ by 0.5 and 0.5 of a step, Gaussian smearing of 0.2 eV and a dipole correction. Each gas is one molecule in a box, at the same cutoff. Structures were converged on r²SCAN+rVV10's own forces, to 0.03 eV/Å unless a doubt says otherwise, by our optimiser, in which a learned potential only chooses the next point. Each energy is then a single point with a search for lower electronic states, magnetic ones included. The values in optB88-vdW, rev-vdW-DF2 and RPBE are such single points on r²SCAN+rVV10's structures, and not those methods' own minima or saddles. RPBE has no dispersion term, so can put a state that dispersion binds, as it does a large adsorbed molecule, far too high.", "search_for_poses": "The bound state is the lowest unreacted one that the searches for reactions met, so only places near the reacting sites were tried.", "search_for_reactions": "The sorts of reaction were chosen by rule, from the molecule's groups and the face's sites. Each was searched with the potential PET-MAD (PET-MAD-S 1.6, learned from r²SCAN without spin), with D3(BJ) added, from many docked starts at a few sites of each kind, by climbing from half-made bonds and by driving them. DFT followed the likeliest paths of the likeliest sorts, going by their tops and by how firmly their products are held. A product is its own path's, and a lower one may lie at another site. A saddle has a negative curvature in DFT, and was followed down on both sides. No barrier was searched for between the gas, the bound state and a path's own start. A lower path, or another reaction altogether, may exist.", "warnings": "The optimiser's points go through the program's interface for dynamics, which can warn of a trajectory's energy whenever the search jumps to an unrelated structure. A real change of electronic state at a given structure shows against its single point, and is then listed as a doubt.", "states": "All of these are r²SCAN+rVV10's, unless a key names another method. An atom's number is its place in the cell, and a bonded neighbour is any atom within about 1.3 times the sum of the covalent radii, which at a saddle can be a mere contact. Energies count from the surface before the step, with any arriving gas far away. An imaginary wavenumber is from DFT's curvature along a direction that the optimiser's model gave, so its size is a lower limit. Where a molecule has no bound empty level, its LUMO is a state of its box. The dipole is the whole cell's, and is positive where its positive end is on top. Positions are those of the molecule and the atoms that hold it, with the vacuum along +z."}, "known_errors": ["This method's transition states missed our check against measurements: r²SCAN+rVV10 put 18 of 19, mostly of small molecules on silicon and metals, lower against the gas than experiments do, and was off by 0.38 eV on average (76% of their mean size, or 3.7 decades in a rate at 250 °C), and rev-vdW-DF2 by 0.30 eV (59%). A second check judged r²SCAN+rVV10's mean errors by pass marks that we fixed beforehand. Its measurements are mostly of small molecules, and its desorptions mostly of weakly bound ones, near 200 K. The 55 free-energy barriers to desorption from metals were 22% off, mostly too high, which passes, but is no better than guessing one value for all (rev-vdW-DF2 was 30% off, mostly too low, and misses). Without Au and Ag r²SCAN+rVV10's error is 32%, which would miss. The 31 on bare oxides and graphite were 18% off, which passes (rev-vdW-DF2 was 29% off, and misses). The 20 prefactors of desorption were 1.5 decades off, mostly too high, which only just passes, but is no better than guessing one value for all. The 16 free-energy barriers to a first reaction on metals were 26% off, mostly too low, which misses (rev-vdW-DF2 was 26% off, mostly too low, and misses). The 14 free-energy barriers to a layer's decomposition on metals were 51% off, mostly too high, which misses, and is no better than guessing one value for all (rev-vdW-DF2 was 50% off, and misses). The worst was four times too high, in a perfect layer that left its fragments no free site, and 3 more layers gave no value. The 10 chances that a precursor reacts at a collision were 4.2 decades off, too high in 8, which misses, and is no better than guessing one value for all (rev-vdW-DF2 was 4.0 decades off, too high in 8, and misses). About half of those references are our estimates from the dose that saturates a face, whereas the calculation is for its best site. The 12 chances that H₂ or CH₄ reacts at a collision with a metal were 1.6 decades off, too high in 12, which passes (rev-vdW-DF2 was 1.0 decades off, too high in 10, and passes). The 43 full layers' densities were 27% off, which misses. On metals the outcome was right for 42 of 43 molecules that react on heating, and 18 of 27 that leave whole, which misses. Another 5 of its slowest cases hadn't ended. No rate was checked for a precursor of Mo, Ru or Hf, on a native oxide, or for any precursor on a layer.", "Outside the rates, energies are electronic ones, extrapolated to no smearing, with no zero-point, thermal or entropy terms and no spin–orbit coupling. They hold for this slab and coverage, and the slab's size wasn't varied for this case.", "The layer is one small, perfect patch, and its neighbours' rearranging adds noise to every energy. A molecule beside a gap, a step or an earlier loss may go much sooner. One that has made further bonds to the face or to its neighbours, which this layer leaves out, may go much later.", "These are calculated steps on ideal slabs, and no forecast of whether or where a film grows, even where the methods agree. A rule that we built on such steps called 22 of 50 published cases of selective deposition rightly (44%), where always saying “no selectivity” gets 25."], "reactions": [{"sort": "the group's replacement by the co-reactant", "equation": "C₄H₁₀N* + H₂O → BuNH₂ + OH*", "reacting_bonds": {"where_the_path's_search_began": "at a Cu atom bonded to nine Cu, for the third molecule that was tried", "bonds_to_form": ["H245–N158"], "bonds_to_break": ["O244–H245"], "pairs_that_the_search_drew_together": ["O244–Cu93"], "bonds_free_to_break_or_stay": ["N158–Cu89", "N158–Cu94"]}, "outcome": "One saddle was found on the path.", "doubts": ["Some of these results are doubtful; see the notes after them."], "values": [{"quantity": "energy of the highest saddle, from the reactants apart", "eV": {"r²SCAN+rVV10": 0.23, "optB88-vdW": 0.32, "rev-vdW-DF2": 0.36, "RPBE": 1.17}, "agreement": "The slab's 3 methods with dispersion agree on the sign, and span 0.13 eV, or 57% of r²SCAN+rVV10's value. RPBE, without dispersion, has the same sign as r²SCAN+rVV10."}, {"quantity": "largest rise to a saddle on the path itself", "definition": "The energy of the saddle less that of the path's start. That minimum lies above the reactants apart, so the rise from the gas is larger.", "eV": {"r²SCAN+rVV10": 0.02, "optB88-vdW": 0.01, "rev-vdW-DF2": 0.01, "RPBE": -0.02}, "agreement": "The slab's 3 methods with dispersion span 0.01 eV."}, {"quantity": "reaction energy with all the products on the surface, from the reactants apart", "eV": {"r²SCAN+rVV10": -0.41, "optB88-vdW": -0.32, "rev-vdW-DF2": -0.26, "RPBE": 0.5}, "agreement": "The slab's 3 methods with dispersion agree on the sign, and span 0.15 eV, or 37% of r²SCAN+rVV10's value. RPBE, without dispersion, has the opposite sign to r²SCAN+rVV10."}, {"quantity": "reaction energy with the by-product in the gas, from the reactants apart", "eV": {"r²SCAN+rVV10": 0.33, "optB88-vdW": 0.5, "rev-vdW-DF2": 0.31, "RPBE": -1.11}, "agreement": "The slab's 3 methods with dispersion agree on the sign, and span 0.19 eV, or 58% of r²SCAN+rVV10's value. RPBE, without dispersion, has the opposite sign to r²SCAN+rVV10."}, {"quantity": "desorption energy of the by-product, which includes the surface's relaxation afterwards, with no barrier searched for", "eV": {"r²SCAN+rVV10": 0.74, "optB88-vdW": 0.82, "rev-vdW-DF2": 0.56, "RPBE": -1.61}, "agreement": "The slab's 3 methods with dispersion agree on the sign, and span 0.26 eV, or 35% of r²SCAN+rVV10's value. RPBE, without dispersion, has the opposite sign to r²SCAN+rVV10."}], "states": [{"state": "the path's start", "is": "a minimum", "energy_eV": 0.21, "lengths_Å": {"H245–N158": 1.78, "O244–H245": 0.98, "O244–Cu93": 4.14, "N158–Cu89": 1.97, "N158–Cu94": 2.16}, "bonded_neighbours_Å": {"Cu89": "N158 1.97, 9 Cu at 2.49 to 2.59", "Cu93": "9 Cu at 2.39 to 2.59", "Cu94": "N158 2.16, 9 Cu at 2.48 to 2.58", "N158": "H168 1.02, C157 1.48, Cu89 1.97, Cu94 2.16", "O244": "H246 0.98, H245 0.98", "H245": "O244 0.98"}, "bader_charges_e": {"Cu89": 0.19, "Cu93": 0.05, "Cu94": 0.17, "N158": -1.16, "O244": -1.23, "H245": 0.58, "sum over the atoms from the gas": -0.07}, "work_function_eV": 3.25, "dipole_e_Å": 1.39}, {"state": "the saddle", "is": "a saddle", "energy_eV": 0.23, "lengths_Å": {"H245–N158": 1.69, "O244–H245": 1.0, "O244–Cu93": 3.93, "N158–Cu89": 1.95, "N158–Cu94": 2.42}, "angles_deg": {"O244–H245–N158": 171, "Cu89–N158–H245": 132, "Cu94–N158–H245": 64}, "imaginary_wavenumber_per_cm": 53, "bonded_neighbours_Å": {"Cu89": "N158 1.95, 9 Cu at 2.48 to 2.57", "Cu93": "9 Cu at 2.40 to 2.57", "Cu94": "9 Cu at 2.49 to 2.56", "N158": "H168 1.02, C157 1.47, Cu89 1.95", "O244": "H246 0.97, H245 1.00", "H245": "O244 1.00"}, "bader_charges_e": {"Cu89": 0.2, "Cu93": 0.05, "Cu94": 0.15, "N158": -1.16, "O244": -1.24, "H245": 0.59}, "work_function_eV": 3.25, "dipole_e_Å": 1.39}, {"state": "the path's end", "is": "a minimum", "energy_eV": -0.41, "lengths_Å": {"H245–N158": 1.03, "O244–H245": 1.81, "O244–Cu93": 3.33, "N158–Cu89": 2.06, "N158–Cu94": 3.1}, "bonded_neighbours_Å": {"Cu89": "N158 2.06, 9 Cu at 2.47 to 2.60", "Cu93": "9 Cu at 2.40 to 2.57", "Cu94": "O244 1.94, 9 Cu at 2.50 to 2.60", "N158": "H168 1.02, H245 1.03, C157 1.47, Cu89 2.06", "O244": "H246 0.97, Cu94 1.94", "H245": "N158 1.03"}, "bader_charges_e": {"Cu89": 0.18, "Cu93": 0.03, "Cu94": 0.23, "N158": -1.1, "O244": -1.18, "H245": 0.45}, "work_function_eV": 3.07, "dipole_e_Å": 1.53, "other_bonds_since_the_reactants": "Cu94–O244 formed"}, {"state": "the surface after the step", "is": "a minimum", "lengths_Å": {"O244–Cu93": 3.72}, "bonded_neighbours_Å": {"Cu89": "9 Cu at 2.43 to 2.58", "Cu93": "9 Cu at 2.42 to 2.54", "Cu94": "O244 2.03, 9 Cu at 2.47 to 2.59", "O244": "H246 0.97, Cu99 2.02, Cu94 2.03"}, "bader_charges_e": {"Cu89": -0.01, "Cu93": 0.02, "Cu94": 0.2, "O244": -1.17}, "work_function_eV": 3.14, "dipole_e_Å": 1.48, "other_bonds_since_the_reactants": "Cu94–O244 and Cu99–O244 formed"}, {"state": "the leaving gas", "is": "a molecule of C₄H₁₁N", "lengths_Å": {"H245–N158": 1.01}, "bonded_neighbours_Å": {"N158": "H245 1.01, H168 1.01, C157 1.46", "H245": "N158 1.01"}, "bader_charges_e": {"N158": -1.04, "H245": 0.34}, "homo_lumo_gap_eV": {"r²SCAN+rVV10": 5.52}}], "positions_Å": {"the saddle": "Cu89 7.27 5.08 12.20; Cu93 7.29 2.52 12.03; Cu94 9.42 3.80 12.19; C154 8.33 5.03 18.90; C155 8.65 5.68 17.56; C156 8.07 4.89 16.40; C157 8.37 5.48 15.02; N158 7.94 4.56 13.95; H159 7.25 4.95 19.06; H160 8.74 4.02 18.95; H161 8.74 5.60 19.74; H162 8.26 6.71 17.55; H163 9.73 5.76 17.44; H164 6.98 4.80 16.51; H165 8.47 3.88 16.43; H166 7.91 6.47 14.92; H167 9.46 5.62 14.93; H168 7.21 3.96 14.33; O244 10.03 3.09 14.80; H245 9.22 3.56 14.43; H246 9.93 2.19 14.44", "the surface after the step": "Cu89 7.21 5.04 12.04; Cu93 7.28 2.57 12.06; Cu94 9.44 3.77 12.22; Cu99 9.38 6.24 12.13; O244 9.44 5.07 13.77; H246 8.59 5.04 14.23"}, "notes_on_the_results": {"doubts": ["Its top has no imaginary vibration among the atoms that were moved, so it's very flat, or needs more of the face to move."]}}], "rates": {"about": "Rates are by transition-state theory, from each named method's energies on r²SCAN+rVV10's structures, with a value for each temperature. The spread is the range of the methods' logarithms. rev-vdW-DF2 and optB88-vdW are close kin, so their agreement shows little. Gases are ideal, with their translation, rigid rotation, symmetry number and spin. Calculated vibrations are r²SCAN+rVV10's harmonic ones, of the whole molecule and of the surface's light atoms that it engages. A small imaginary one counts as real, and any under 50 cm⁻¹ is raised to that. Every site is taken to cover 0.2 nm², to match the calculated one, to ignore its neighbours and to trap each molecule that strikes it while it's empty. Desorption follows from that by detailed balance. “At once” marks a constant over kT/h, about 10¹³ s⁻¹, where this theory fails and no spread is given. A reaction's rate is how fast an unreacted site is converted for good, if that were its only reaction. A layer's group that leaves as a molecule counts as lost only once it's in the gas. The rate includes the wait for a molecule, so it can't exceed the collisions, and methods that all reach that limit may still differ on the barrier. Tunnelling, other conformers and a weakly bound molecule's free gliding are left out, so the spread isn't the whole error. These are single steps on an ideal face, and not rates of growth. Where a top has no imaginary vibration, its softest one is taken as the reaction's.", "celsius": [150, 250, 350, 450], "gas_pressure_Pa": 10, "log10_collisions_with_a_site_per_second": [4.8, 4.7, 4.7, 4.7], "reactions": [{"equation": "C₄H₁₀N* + H₂O → BuNH₂ + OH*", "vibrations": "calculated", "log10_reverse_rate_constant_per_second": {"r²SCAN+rVV10": [5.6, 6.9, 7.8, 8.5], "rev-vdW-DF2": [5.8, 7.1, 8.0, 8.7], "optB88-vdW": [5.6, 6.9, 7.8, 8.5], "spread": [0.2, 0.2, 0.2, 0.2]}, "desorption_of_its_by_product": {"log10_prefactor_per_second_at_250_C": 19.0, "arrhenius_activation_energy_eV_at_250_C": {"r²SCAN+rVV10": 0.62, "optB88-vdW": 0.7}, "log10_rate_constant_per_second": {"r²SCAN+rVV10": [11.6, 13.0, "at once", "at once"], "rev-vdW-DF2": ["at once", "at once", "at once", "at once"], "optB88-vdW": [10.6, 12.2, "at once", "at once"]}}, "log10_chance_that_a_colliding_molecule_reacts_before_it_leaves": {"r²SCAN+rVV10": [-7.9, -7.2, -6.6, -6.3], "rev-vdW-DF2": [-9.4, -8.4, -7.7, -7.1], "optB88-vdW": [-8.9, -8.0, -7.3, -6.9], "spread": [1.5, 1.2, 1.1, 0.8]}, "log10_rate_per_site_per_second": {"r²SCAN+rVV10": [-3.1, -2.4, -2.0, -1.6], "rev-vdW-DF2": [-4.6, -3.6, -3.0, -2.5], "optB88-vdW": [-4.1, -3.3, -2.6, -2.2], "spread": [1.5, 1.2, 1.0, 0.9]}}]}, "notes_on_the_results": {"doubts": ["No bound state of the whole molecule was found."]}, "run_times": ["r²SCAN+rVV10 relaxation, with the learned potential PET-MAD choosing the steps, 5 runs (230 to 246 atoms): 232 to 773 s each on 16 vCPUs (AMD EPYC, Intel Xeon).", "r²SCAN+rVV10 single point, with a search for lower electronic states, 8 runs (230 to 246 atoms): 1,384 to 3,917 s each on 16 vCPUs (AMD EPYC, Intel Xeon).", "r²SCAN+rVV10 relaxation of a molecule in the DFT code, with the learned potential PET-MAD choosing the steps, 2 runs (3 to 16 atoms): 14 to 46 s each on 8 vCPUs (AMD EPYC).", "r²SCAN+rVV10 single point of a molecule in the DFT code, with a search for lower electronic states, 2 runs (3 to 16 atoms): 15 to 46 s each on 8 vCPUs (AMD EPYC).", "search for the step's paths with the learned potential PET-MAD and D3(BJ) (246 atoms): 11,649 s on 32 vCPUs (Intel Xeon).", "r²SCAN+rVV10 search for saddles and their ends in the DFT code, with the learned potential PET-MAD choosing the steps (246 atoms): 1,723 s on 16 vCPUs (AMD EPYC).", "anneals by molecular dynamics, and relaxations with a learned potential, and not DFT (230 atoms): 55 s on one shared H100.", "rev-vdW-DF2 single point of a molecule in the DFT code, with a search for lower electronic states, 2 runs (3 to 16 atoms): 9 to 59 s each on 8 vCPUs (AMD EPYC, Intel Xeon).", "optB88-vdW single point of a molecule in the DFT code, with a search for lower electronic states, 2 runs (3 to 16 atoms): 16 to 59 s each on 8 vCPUs (AMD EPYC, Intel Xeon).", "RPBE single point of a molecule in the DFT code, with a search for lower electronic states, 2 runs (3 to 16 atoms): 6 to 37 s each on 8 vCPUs (AMD EPYC, Intel Xeon).", "rev-vdW-DF2 single point, with a search for lower electronic states (243 atoms): 1,213 s on 16 vCPUs (AMD EPYC).", "optB88-vdW single point, with a search for lower electronic states (243 atoms): 952 s on 16 vCPUs (AMD EPYC).", "RPBE single point, with a search for lower electronic states (243 atoms): 2,785 s on 16 vCPUs (Intel Xeon).", "a run of the DFT code that needed more memory, 2 runs (246 atoms): 3,681 to 4,152 s each on 16 vCPUs (AMD EPYC).", "rev-vdW-DF2 single points on 4 structures in the DFT code, with a search for lower electronic states (246 atoms): 2,168 s on 32 vCPUs (AMD EPYC).", "optB88-vdW single points on 4 structures in the DFT code, with a search for lower electronic states (246 atoms): 5,053 s on 32 vCPUs (Intel Xeon).", "RPBE single points on 4 structures in the DFT code, with a search for lower electronic states (246 atoms): 4,209 s on 16 vCPUs (AMD EPYC).", "r²SCAN+rVV10 force constants by finite differences in the DFT code, 11 runs (230 to 246 atoms): 1,732 to 12,764 s each on 16 vCPUs (AMD EPYC, Intel Xeon).", "r²SCAN+rVV10 force constants by finite differences in the DFT code, 2 runs (3 to 16 atoms): 57 to 1,184 s each on 8 vCPUs (AMD EPYC, Intel Xeon)."]}